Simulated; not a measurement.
{"formula": "CaPd4Ge2", "space_group": "P4_2/mnm", "property": "plasma frequency and Fermi velocity", "method": {"name": "r²SCAN", "program": "The DFT code and BoltzTraP2 26.3.1", "known_error": "In our tests on 28 metals, its plasma frequencies missed the measured ones by 13% in the median and were mostly too high, most of all in the magnets Fe and FeSn, at 1.7 and 2.6 times the measured."}, "notes": ["BoltzTraP2 interpolated the bands from 1485 irreducible k-points. The sums over the Fermi surface are at 300 K, without spin–orbit coupling. The plasma frequency is Drude's, unscreened. All electrons are taken to have one mean free path λ, which isn't calculated. Correlations that make electrons heavier are left out."], "values": {"plasma_frequency_eV": 4.41, "rms_fermi_velocity_1e5_m_per_s": 4.86, "resistivity_times_mean_free_path_1e-16_ohm_m2": 13.5, "lowest_plasma_frequency_eV": 4.03, "highest_plasma_frequency_eV": 5.07, "resistivity_times_mean_free_path_along_best_axis_1e-16_ohm_m2": 12.4, "resistivity_times_mean_free_path_along_worst_axis_1e-16_ohm_m2": 14.2}, "structure": {"cell": {"a": 7.904, "c": 3.849}, "sites": [["Ca", "2a", 0, 0, 0], ["Pd", "8i", 0.1721, 0.5766, 0], ["Ge", "4f", 0.274, 0.274, 0]], "relaxed_in": "r²SCAN", "starting_structure": "a calculated one from the Open Quantum Materials Database"}, "ground_state": {"method": "r²SCAN", "program": "dft", "energy_above_hull_meV_per_atom": 8, "magnetic_order": "none"}, "notes_on_the_results": {"notes": ["The plasma frequency is 4.03 eV in the ab plane and 5.07 along c, with a root mean square of 4.41. On their own k-mesh, these sums have 0.54 states per eV and atom at the Fermi level.", "The resistivity times λ is 14.2 × 10⁻¹⁶ Ω m² in the ab plane and 12.4 along c, with a harmonic mean of 13.5."]}, "run_times": {"this_property": ["r²SCAN single point with band energies (14 atoms, 180 k-points, bands at 42 k-points): 23 s on 4 vCPUs (AMD EPYC).", "r²SCAN single point with band energies, 9 runs (14 atoms, 180 k-points): from 14 s (bands at 100 k-points) to 46 s (bands at 743 k-points) on 16 vCPUs (AMD EPYC), summing to 4.2 min.", "BoltzTraP2, band interpolation and Boltzmann transport, 5 runs (14 atoms): from 6 s (7 bands, 42 irreducible k-points) to 24 s (8 bands, 1,485 irreducible k-points) on 4 vCPUs (AMD EPYC), summing to 53 s.", "Together these used 72 vCPU-minutes."]}}